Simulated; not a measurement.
{"formula": "Mg2Pt9Zn", "space_group": "P4/mmm", "property": "Bader charges", "method": {"name": "r²SCAN, with Bader's analysis of the density", "program": "our DFT code", "known_error": "In our tests on over 100 crystals, our DFT code's and VASP's mean charges of an element differed by 0.01 e in the median, and by about 0.3 e at most, in perchlorates, where our DFT code's match a calculation with all the electrons."}, "notes": ["Sites are numbered by element in the order of the structure's list, and are given only where an element's atoms differ by 0.05 e or more.", "A Bader charge is not an oxidation state: in a salt it's usually smaller, and in an alloy it also counts how the atoms share the space.", "Our own script averages the atoms' charges, and gives any maximum of the density on a bond between two like atoms of a non-metal or metalloid to those atoms.", "Electrons between the atoms, as in an electride, count as an atom's unless the density has a maximum there.", "The values leave out spin–orbit coupling."], "values": {"mean_charges_e": {"Mg": 1.66, "Pt": -0.46, "Zn": 0.8}, "charges_of_unlike_sites_e": {"Pt1": -0.27, "Pt2": -0.54, "Pt3": -0.56, "Pt4": -0.42}, "mean_basin_volumes_Å3": {"Mg": 4.9, "Pt": 17.9, "Zn": 9.7}}, "structure": {"cell": {"a": 3.918, "c": 11.749}, "sites": [["Mg", "2g", 0, 0, 0.3314], ["Pt", "1c", 0.5, 0.5, 0], ["Pt", "2e", 0, 0.5, 0.5], ["Pt", "2h", 0.5, 0.5, 0.3325], ["Pt", "4i", 0, 0.5, 0.164], ["Zn", "1a", 0, 0, 0]], "relaxed_in": "r²SCAN", "starting_structure": "a calculated one from the Alexandria database"}, "ground_state": {"method": "r²SCAN", "program": "our DFT code", "energy_above_hull_meV_per_atom": 0, "magnetic_order": "none"}, "run_times": {"this_property": ["Our DFT code, r²SCAN single point with Bader charges (12 atoms, 486 k-points): 34 s on 4 vCPUs (AMD EPYC)."]}}